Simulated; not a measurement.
{"formula": "NaTl3Np2S6", "space_group": "C2/m", "property": "orbital make-up of the electronic states", "method": {"name": "r²SCAN+rVV10, with Löwdin's projections of the states", "program": "our DFT code", "known_error": "In our tests on 61 crystals, our DFT code and VASP agreed within 0.05 eV on a centre and 1 point on a share nine times in ten, but another choice of orbitals often changes a share by 10 to 60% of itself, and typically moves a centre by 0.1 eV, or by 0.3 for an early metal's d and 0.7 for a metal's p."}, "notes": ["Our DFT code projects the states on free atoms' orbitals, made orthogonal by Löwdin's method, and our own script averages over energy, so counts and shares are approximate.", "A shell's centre is the mean energy of the middle 80% of its filled states, over all its element's atoms, and its marks are the means around their 10% and 90% points. Its count includes its share of the bonds, so a formally empty shell has one too.", "Energies are from the valence-band top, and states are counted down to −12 eV, or −17 for Tl 6s, Tl 6p, Np 6d and S 3p. A shell may have gaps between its marks, so its centre is a mean and needn't be a level. Weight in a distant band can pull a mark far out, and the centre too.", "In reality the 5f states of Np are much changed by spin–orbit coupling and by correlation, which are left out, so their figures are only a rough guide.", "The shares of the highest filled and the lowest empty state are means over any states that are degenerate with them. Those within 0.3 eV can differ, since a flatter band nearby can outweigh that state.", "The rest of the states lies in shells that aren't named, such as most elements' outer s, or in no orbital, as between the atoms. Most metals' empty p shells aren't projected on, so their neighbours' counts and shares take in part of that weight.", "The d shell of Np is wide enough to take in part of the neighbours' states, so its weight in the filled states can be too high.", "These states are calculated without spin–orbit coupling, which would split Tl 6p.", "The remaining notes are on the crystal's structure and ground state.", "A partly filled 5f shell has several states in r²SCAN, and a calculation can end in one that is up to 0.1 eV per atom above the lowest, with another gap and another ranking of the magnetic orders.", "The ground state's moments on neptunium are the spins alone, without the orbital moments that spin–orbit coupling brings. The real moments on neptunium, and their order, may be quite different, or they may vanish.", "r²SCAN puts the filled 5f levels of neptunium too high and the empty ones too low, so the real gap may be much wider than r²SCAN's.", "With spin–orbit coupling a gap in r²SCAN+rVV10 is usually too narrow, so it needn't be nearer the real one than the gap without.", "r²SCAN+rVV10 can choose the wrong magnetic order, or give one to a crystal that really has none."], "structure": {"cell": {"a": 18.795, "b": 4.055, "c": 8.713, "beta": 109.53}, "sites": [["Na", "2a", 0, 0, 0], ["Tl", "2c", 0, 0, 0.5], ["Tl", "4i", 0.3466, 0, 0.1727], ["Np", "4i", 0.3344, 0, 0.6798], ["S", "4i", 0.169, 0, 0.1145], ["S", "4i", 0.179, 0, 0.5454], ["S", "4i", 0.4772, 0, 0.7569]], "relaxed_in": "r²SCAN+rVV10", "starting_structure": "a calculated one from the Alexandria database"}, "values": {"filled_shells": {"Tl 6s": {"electrons_per_atom": 1.9, "centre_eV": -4.34, "lower_mark_eV": -6.0, "upper_mark_eV": -1.0}, "Tl 6p": {"electrons_per_atom": 0.9, "centre_eV": null, "lower_mark_eV": null, "upper_mark_eV": -1.6}, "Np 6d": {"electrons_per_atom": 2.3, "centre_eV": null, "lower_mark_eV": null, "upper_mark_eV": -1.4}, "Np 5f": {"electrons_per_atom": 3.9, "centre_eV": -1.07, "lower_mark_eV": -2.3, "upper_mark_eV": -0.5}, "S 3p": {"electrons_per_atom": 4.5, "centre_eV": -2.32, "lower_mark_eV": -4.1, "upper_mark_eV": -0.9}}, "shares_within_0.3_eV_of_the_valence_band_top_percent": {"S 3p": 54, "Np 5f": 25, "Tl 6s": 13, "Np 6d": 5, "Tl 6p": 1, "the rest": 2}, "shares_within_0.3_eV_of_the_conduction_band_bottom_percent": {"Np 5f": 83, "S 3p": 7, "Np 6d": 5, "Tl 6p": 2, "the rest": 2}, "shares_of_the_highest_filled_state_percent": {"S 3p": 62, "Np 5f": 19, "Tl 6s": 14, "Np 6d": 2, "the rest": 2}, "shares_of_the_lowest_empty_state_percent": {"Np 5f": 84, "Np 6d": 6, "Tl 6p": 5, "S 3p": 3, "the rest": 2}}, "ground_state": {"method": "r²SCAN+rVV10", "program": "our DFT code", "energy_above_hull_meV_per_atom": 41, "magnetic_order": "antiferromagnetic"}, "notes_on_the_results": {"notes": ["Part of Tl 6p lies far down, among the s bands, which pull its lower mark down to −12.0 eV, and can pull its centre too, which comes out at −4.39 eV, so neither is given as a value.", "Part of Np 6d lies far down, among the s bands, which pull its lower mark down to −12.4 eV, and can pull its centre too, which comes out at −4.36 eV, so neither is given as a value."]}, "run_times": {"this_property": ["Our DFT code, r²SCAN+rVV10 single point with density of states (24 atoms, 4×4×4 k-mesh, 7×7×7 k-mesh for the density of states, spin-polarised): 17 min on 16 vCPUs (Intel Xeon)."]}}